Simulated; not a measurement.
{"formula": "Fe6RhSi", "space_group": "P4/mmm", "property": "relaxed structure and formation energy", "method": {"name": "r²SCAN", "program": "dft", "known_error": "On magnetic metals in our tests, it missed measured formation enthalpies by 0.08 eV per atom and volumes by 2% on average. Its competing phases and elements may have used any of our builds. Put on one zero, their energies agreed within 0.13 meV per atom in nine of ten, but about one magnetic run in fifty ended in another state."}, "notes": ["A learned potential took the relaxation's first steps, and DFT finished it. No distortion of lower symmetry was looked for, except any that an order of spins or orbitals brings, so the crystal may be unstable against one.", "The hull is built from a list of measured and predicted phases of these elements, in the same method. Most of those were relaxed by a learned potential and then loosely by DFT, which in a few left the potential's cell as it was.", "In our tests the cohesive energies of 22 transition metals missed by 0.4 eV per atom on average, and a compound carries its elements' errors in proportion.", "The states at the Fermi level are averaged over about 0.1 eV.", "A label such as Fe1 counts that element's sites, in the structure's order.", "The formation energy is relative to ferromagnetic bcc Fe, fcc Rh and diamond Si.", "Our list of phases has no other structure of this formula, so none was compared.", "r²SCAN puts the magnetic metals Cr, Fe and Co too low in energy beside many of their compounds, so one that has been made can seem unstable, most of all where that element is among its competing phases. In our tests, the formation energies of CoSb, Co₂P, Zr₂Co, HfCo₂, FeGe, FeSi and Cr₃Si lay about 0.1 to 0.2 eV per atom above measured ones, but those of Pt's alloys with Cr or Fe (CrPt₃, FePt, FePt₃ and Fe₃Pt) lay about as far below.", "The calculation leaves out spin–orbit coupling, which is strong on Rh, and can change or remove the moments, and with them the order and any gap.", "r²SCAN can give a metal moments that are too large, or that the real one lacks, and can choose the wrong order."], "structure": {"cell": {"a": 4.062, "c": 5.858}, "sites": [["Fe", "1a", 0, 0, 0], ["Fe", "1d", 0.5, 0.5, 0.5], ["Fe", "4i", 0, 0.5, 0.2464], ["Rh", "1b", 0, 0, 0.5], ["Si", "1c", 0.5, 0.5, 0]], "relaxed_in": "r²SCAN", "before_relaxation": {"source": "a calculated one from the Open Quantum Materials Database", "space_group": "P4/mmm", "cell": {"a": 4.037, "c": 5.738}, "sites": [["Fe", "1a", 0, 0, 0], ["Fe", "1d", 0.5, 0.5, 0.5], ["Fe", "4i", 0, 0.5, 0.2407], ["Rh", "1b", 0, 0, 0.5], ["Si", "1c", 0.5, 0.5, 0]]}}, "values": {"formation_energy_eV_per_atom": -0.127, "energy_above_hull_meV_per_atom": 106, "cohesive_energy_eV_per_atom": 4.89, "band_gap_eV": 0.0, "states_at_fermi_level_per_eV_per_atom": 0.7, "unenhanced_sommerfeld_coefficient_mJ_per_K2_per_mol_of_atoms": 1.64, "density_g_per_cm3": 8.01, "volume_Å3_per_atom": 12.08, "magnetic_order": "ferromagnetic", "kind_of_order_is_decided_in_this_method": true, "net_moment_μB_per_formula_unit": 16.99, "dimensions_of_bonding": 3, "is_polar": false, "nearest_neighbours_Å": {"Fe–Fe": 2.49, "Fe–Si": 2.49, "Fe–Rh": 2.52}, "neighbours": {"Fe1": "8 Fe at 2.49 Å, 4 Si at 2.87 Å and 2 Rh at 2.93 Å", "Fe2": "8 Fe at 2.52 Å, 4 Rh at 2.87 Å and 2 Si at 2.93 Å", "Fe3": "10 Fe (4 at 2.49 to 2.52 and 6 at 2.87 to 2.97 Å), 2 Si at 2.49 Å and 2 Rh at 2.52 Å", "Rh": "14 Fe (8 at 2.52, 4 at 2.87 and 2 at 2.93 Å)", "Si": "14 Fe (8 at 2.49, 4 at 2.87 and 2 at 2.93 Å)"}, "lowest_mixture_of_other_formulas": [{"formula": "Fe2RhSi", "space_group": "P4/nmm", "share_of_atoms": 0.5, "formation_energy_eV_per_atom": -0.466, "structure_is_from": "our own calculations"}, {"formula": "Fe", "share_of_atoms": 0.5}], "energy_above_that_mixture_meV_per_atom": 106}, "run_times": {"relaxation_and_ground_state": ["The learned potential PET-OMat, first guess at the structure, which DFT may not use (8 atoms): 7 s on 4 vCPUs (Intel Xeon).", "r²SCAN single point, 14 runs: from 8 s (8 atoms, 360 k-points, light settings) to 25 s (8 atoms, 864 k-points, spin-polarised) on 4 vCPUs, summing to 3.0 min.", "r²SCAN single point, 8 runs (16 atoms, spin-polarised): from 5 s (180 k-points, light settings) to 26 s (432 k-points) on 16 vCPUs, summing to 1.9 min.", "r²SCAN relaxation, 5 runs (spin-polarised): from 11 s (8 atoms, 392 k-points, 6 steps) to 41 s (16 atoms, 200 k-points, 7 steps) on 16 vCPUs (Intel Xeon), summing to 2.5 min.", "r²SCAN single point, 2 runs (8 atoms, 360 k-points, spin-polarised, light settings): 18 to 33 s each on 4 vCPUs.", "r²SCAN single point with band energies (8 atoms, 864 k-points, bands at 205 k-points, spin-polarised): 12 s on 16 vCPUs (Intel Xeon).", "Together these used 89 vCPU-minutes."]}}